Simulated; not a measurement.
{"material": "amorphous Zr₀.₆Hf₀.₄O₂ on Si", "family": "amorphous insulators on silicon, germanium and other cubic channels", "design": {"channel": "Si", "host": "Zr", "guest": "Hf", "share": 0.4, "nitrogen": 0}, "what": "one cell of amorphous Zr₀.₆Hf₀.₄O₂", "formula": "Hf13Zr20O66", "method": "Quenched from the melt with the learned potential PET-MAD, which also gave the vibrations, and relaxed with its cell in r²SCAN (our DFT code). The gap with vibrations is from one snapshot, so its difference from the gap at rest is noisy. A gap is at Γ. It passes over one filled level for every 20 anions, and up to as many empty ones that are spread over fewer than ten atoms. The optical permittivity is from r²SCAN in VASP.", "check_against_measurements": {"summary": "This method failed its check, against internal photoemission from one group on 12 channels and photoemission from seven groups on silicon. Between channels, a change in the insulator's conduction edge over the channel's valence edge was 0.68 eV off (root mean square), where 0.5 was allowed and predicting no change gives 0.70. A change of insulator was 0.69 eV off for electrons, against 0.64, and 0.87 for holes, against 0.92. Without silica, both were about twice as far off as predicting no change. Against internal photoemission, the conduction edges of insulators other than silica lay 0.5 eV too low on silicon, on average, and 0.5 eV too high on germanium. Barriers for holes were 0.7 eV too high on average, and Al₂O₃'s and HfO₂'s on silicon 0.9 to 2.3 eV too high. Nine of the alloy channels weren't compared, SiGe among them. The channel's gap, which the barrier for electrons subtracts, is unchecked, as are the density, the permittivity and the bonds.", "properties": {}}, "caveats": ["By our own rule, a cell is partly crystallised if its cations' strongest Bragg peak is over half a perfect crystal's. Glassy ones have 0.15 to 0.4 of it, and some lie between.", "The hybrid's gaps of these glasses can miss those of real films by about 2 eV either way. Silica's is 9.9 eV against a measured 8.9 (Afanas'ev and Stesmans, 2000)."], "quench_ps": 14.1, "partly_crystallised": false, "density_g_cm3": 6.916, "optical_permittivity_zz": 4.466, "gap_ev": {"r2scan": 4.191, "hse06": 5.279, "dielectric_dependent_pbe0": 5.797, "dielectric_dependent_pbe0_with_vibrations": 5.597}, "cations": {"Hf": {"anions_around": 6.462, "median_bond_angstrom": 2.12}, "Zr": {"anions_around": 6.45, "median_bond_angstrom": 2.124}}, "largest_force_left_ev_angstrom": 0.02, "structure_from_learned_potential": {"lattice_angstrom": [[10.77, 0.0, 0.0], [0.0, 10.77, 0.0], [0.0, 0.0, 10.77]], "sites_fractional": [["O", 0.2496, 0.3451, 0.4935], ["Zr", 0.8268, 0.5769, 0.7487], ["O", 0.866, 0.3544, 0.0983], ["O", 0.1378, 0.2908, 0.1671], ["Zr", 0.5187, 0.2356, 0.2744], ["Zr", 0.0373, 0.7822, 0.8169], ["O", 0.0426, 0.31, 0.3955], ["Zr", 0.0508, 0.8912, 0.1127], ["O", 0.4634, 0.2016, 0.9464], ["O", 0.5984, 0.6797, 0.3457], ["Hf", 0.2284, 0.2569, 0.3307], ["O", 0.1208, 0.0662, 0.0779], ["O", 0.8735, 0.1185, 0.0338], ["O", 0.4731, 0.6875, 0.1184], ["O", 0.1483, 0.8399, 0.266], ["Hf", 0.897, 0.8082, 0.5408], ["Hf", 0.5778, 0.0938, 0.8415], ["Zr", 0.024, 0.237, 0.0168], ["O", 0.5887, 0.9429, 0.5668], ["Zr", 0.5743, 0.5915, 0.966], ["O", 0.6217, 0.4257, 0.5948], ["O", 0.6143, 0.0782, 0.3254], ["O", 0.4926, 0.7673, 0.8902], ["Hf", 0.4357, 0.0689, 0.5843], ["O", 0.9432, 0.8936, 0.9472], ["O", 0.4571, 0.9674, 0.7625], ["O", 0.0101, 0.1604, 0.8406], ["O", 0.3991, 0.5534, 0.45], ["O", 0.9414, 0.7072, 0.3896], ["O", 0.1648, 0.3612, 0.7351], ["O", 0.7652, 0.4936, 0.9368], ["O", 0.9588, 0.7109, 0.1406], ["Hf", 0.1788, 0.1622, 0.7357], ["O", 0.0593, 0.4434, 0.9923], ["O", 0.1633, 0.8023, 0.974], ["O", 0.3329, 0.4985, 0.973], ["O", 0.6534, 0.2274, 0.1447], ["O", 0.2499, 0.0283, 0.5983], ["O", 0.6533, 0.8849, 0.2145], ["Zr", 0.2111, 0.4617, 0.1107], ["Zr", 0.3633, 0.3667, 0.8431], ["Hf", 0.1155, 0.6563, 0.3373], ["Hf", 0.9015, 0.3762, 0.2897], ["O", 0.8203, 0.1417, 0.5644], ["O", 0.7051, 0.7118, 0.0591], ["O", 0.562, 0.4098, 0.36], ["Zr", 0.0728, 0.3903, 0.582], ["O", 0.3568, 0.3828, 0.2345], ["Zr", 0.5765, 0.8899, 0.3925], ["Zr", 0.5882, 0.8108, 0.715], ["O", 0.9448, 0.9116, 0.7122], ["O", 0.128, 0.5514, 0.5022], ["O", 0.8857, 0.4075, 0.693], ["O", 0.3979, 0.9546, 0.4187], ["O", 0.4335, 0.2097, 0.448], ["O", 0.146, 0.0951, 0.3525], ["O", 0.5826, 0.1736, 0.6674], ["Zr", 0.2975, 0.6425, 0.5974], ["Hf", 0.5602, 0.8487, 0.0592], ["O", 0.3601, 0.2219, 0.7002], ["O", 0.0403, 0.5044, 0.2313], ["O", 0.6471, 0.0136, 0.0122], ["Hf", 0.4581, 0.5556, 0.2559], ["O", 0.4498, 0.7411, 0.62], ["O", 0.2194, 0.7566, 0.4704], ["O", 0.8185, 0.3923, 0.4574], ["O", 0.94, 0.6413, 0.8898], ["Hf", 0.2086, 0.937, 0.4296], ["Zr", 0.7416, 0.2818, 0.6437], ["O", 0.2173, 0.7495, 0.7432], ["O", 0.7967, 0.5458, 0.2656], ["O", 0.0154, 0.9421, 0.4781], ["O", 0.2251, 0.254, 0.9362], ["O", 0.3614, 0.1495, 0.2111], ["Zr", 0.6933, 0.5344, 0.4463], ["O", 0.8862, 0.9258, 0.2062], ["Zr", 0.868, 0.0313, 0.8535], ["O", 0.7644, 0.8573, 0.4179], ["Zr", 0.3155, 0.8558, 0.8719], ["O", 0.7479, 0.6669, 0.5799], ["O", 0.55, 0.4175, 0.8727], ["O", 0.5767, 0.4653, 0.1105], ["O", 0.2369, 0.0216, 0.8571], ["O", 0.3926, 0.9399, 0.0351], ["Zr", 0.3032, 0.1098, 0.0361], ["Hf", 0.8002, 0.7505, 0.2461], ["Zr", 0.4329, 0.3875, 0.5346], ["Hf", 0.6778, 0.3369, 0.9966], ["O", 0.9685, 0.6776, 0.6645], ["Hf", 0.7538, 0.0624, 0.1794], ["O", 0.7046, 0.953, 0.7889], ["O", 0.3715, 0.4856, 0.6881], ["O", 0.6658, 0.6579, 0.7995], ["O", 0.8647, 0.1808, 0.2916], ["O", 0.2662, 0.6006, 0.2288], ["Zr", 0.9651, 0.1228, 0.4472], ["O", 0.059, 0.1941, 0.5957], ["Zr", 0.9141, 0.5466, 0.0544], ["O", 0.7336, 0.217, 0.846]]}, "structure_after_r2scan": {"lattice_angstrom": [[10.567, 0.182, 0.03], [0.182, 10.656, -0.17], [0.03, -0.17, 11.096]], "sites_fractional": [["O", 0.2405, 0.3185, 0.4965], ["Zr", 0.8321, 0.578, 0.7432], ["O", 0.8554, 0.3763, 0.1066], ["O", 0.1098, 0.3009, 0.1814], ["Zr", 0.5153, 0.2421, 0.2845], ["Zr", 0.0455, 0.7825, 0.8215], ["O", 0.0153, 0.3241, 0.4098], ["Zr", 0.0707, 0.891, 0.116], ["O", 0.4507, 0.189, 0.9393], ["O", 0.5545, 0.6822, 0.3474], ["Hf", 0.2134, 0.2615, 0.3248], ["O", 0.1226, 0.0717, 0.0799], ["O", 0.8601, 0.1492, 0.037], ["O", 0.4881, 0.6885, 0.0998], ["O", 0.156, 0.8362, 0.2741], ["Hf", 0.902, 0.8161, 0.5539], ["Hf", 0.5713, 0.0758, 0.8422], ["Zr", 0.0206, 0.2531, 0.0228], ["O", 0.5818, 0.9253, 0.5557], ["Zr", 0.5602, 0.5726, 0.9352], ["O", 0.6055, 0.4011, 0.5927], ["O", 0.6139, 0.0656, 0.3074], ["O", 0.4991, 0.76, 0.8752], ["Hf", 0.4354, 0.0546, 0.5827], ["O", 0.9522, 0.8992, 0.9578], ["O", 0.4558, 0.9541, 0.7505], ["O", 0.0077, 0.1597, 0.8519], ["O", 0.4093, 0.5112, 0.4798], ["O", 0.9661, 0.717, 0.4032], ["O", 0.15, 0.3456, 0.7447], ["O", 0.7791, 0.4659, 0.906], ["O", 0.9727, 0.7239, 0.1268], ["Hf", 0.1615, 0.1506, 0.7295], ["O", 0.0502, 0.4571, 0.0071], ["O", 0.1773, 0.8053, 0.9739], ["O", 0.3443, 0.5015, 0.9851], ["O", 0.6302, 0.2218, 0.1378], ["O", 0.2455, 0.0214, 0.5992], ["O", 0.6776, 0.8595, 0.2022], ["Zr", 0.2038, 0.4639, 0.1147], ["Zr", 0.3543, 0.3566, 0.8606], ["Hf", 0.1436, 0.6507, 0.3547], ["Hf", 0.8866, 0.4125, 0.2953], ["O", 0.7982, 0.1635, 0.5488], ["O", 0.7131, 0.6912, 0.9976], ["O", 0.5787, 0.4211, 0.3291], ["Zr", 0.0697, 0.3885, 0.5877], ["O", 0.3549, 0.3793, 0.2342], ["Zr", 0.5781, 0.8876, 0.3768], ["Zr", 0.5982, 0.7949, 0.7033], ["O", 0.9571, 0.9192, 0.7237], ["O", 0.1505, 0.5461, 0.5142], ["O", 0.8791, 0.4093, 0.6673], ["O", 0.3951, 0.9584, 0.4142], ["O", 0.4615, 0.203, 0.4608], ["O", 0.1369, 0.1008, 0.3544], ["O", 0.5746, 0.1575, 0.6791], ["Zr", 0.3059, 0.6353, 0.6045], ["Hf", 0.591, 0.8314, 0.0438], ["O", 0.3484, 0.2159, 0.7031], ["O", 0.0541, 0.5136, 0.2598], ["O", 0.6768, 0.0024, 0.0016], ["Hf", 0.4742, 0.5532, 0.224], ["O", 0.4823, 0.6986, 0.5967], ["O", 0.2352, 0.761, 0.4836], ["O", 0.7923, 0.4885, 0.4343], ["O", 0.9404, 0.6462, 0.8812], ["Hf", 0.2026, 0.9394, 0.4309], ["Zr", 0.7263, 0.2756, 0.6683], ["O", 0.2311, 0.7517, 0.7469], ["O", 0.8059, 0.5879, 0.2188], ["O", 0.0078, 0.9549, 0.484], ["O", 0.2255, 0.2793, 0.9802], ["O", 0.3529, 0.1492, 0.2198], ["Zr", 0.6166, 0.5528, 0.4775], ["O", 0.9077, 0.9506, 0.2174], ["Zr", 0.8629, 0.0287, 0.8693], ["O", 0.768, 0.8559, 0.4196], ["Zr", 0.3259, 0.8615, 0.8729], ["O", 0.7479, 0.7038, 0.6018], ["O", 0.5486, 0.3889, 0.8675], ["O", 0.5918, 0.4666, 0.0882], ["O", 0.2416, 0.0326, 0.8625], ["O", 0.4192, 0.9466, 0.0224], ["Zr", 0.3081, 0.1105, 0.0435], ["Hf", 0.8462, 0.7662, 0.2654], ["Zr", 0.4124, 0.3541, 0.5761], ["Hf", 0.697, 0.3232, 0.0015], ["O", 0.9801, 0.6808, 0.6638], ["Hf", 0.7563, 0.0683, 0.1772], ["O", 0.7092, 0.9356, 0.7831], ["O", 0.3551, 0.4819, 0.7155], ["O", 0.6466, 0.6129, 0.7714], ["O", 0.8438, 0.2059, 0.2921], ["O", 0.281, 0.6052, 0.2263], ["Zr", 0.9491, 0.1356, 0.4376], ["O", 0.043, 0.1927, 0.5942], ["Zr", 0.8798, 0.5677, 0.0435], ["O", 0.7297, 0.1968, 0.8459]]}, "run_times": ["r²SCAN and HSE06 on the channel's crystal in our DFT code (8 atoms): 26 s on 16 vCPUs (Intel Xeon).", "melt, quench and vibrations of the glass with PET-MAD, 6 runs (99 atoms): 1,718 to 1,877 s each on 4 vCPUs (AMD EPYC).", "r²SCAN relaxation of the glass in our DFT code, 6 runs (99 atoms): 141 to 843 s each on 16 vCPUs (AMD EPYC, Intel Xeon).", "levels of the glass in our DFT code, once with HSE06 and twice with dielectric-dependent PBE0, 6 runs (99 atoms): 269 to 452 s each on 16 vCPUs (AMD EPYC).", "melt and quench of the insulator on the channel with PET-MAD, 10 runs (209 atoms): 572 to 1,321 s each on 16 vCPUs (AMD EPYC, Intel Xeon).", "r²SCAN relaxation of the stack in our DFT code, 10 runs (209 atoms): 107 to 210 s each on 16 vCPUs (AMD EPYC, Intel Xeon)."]}